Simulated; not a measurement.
{"formula": "Cs2BaPbSb2", "space_group": "Pmc2_1", "property": "orbital make-up of the electronic states", "method": {"name": "r²SCAN+rVV10, with Löwdin's projections of the states", "program": "our DFT code", "known_error": "In our tests on 61 crystals, our DFT code and VASP agreed within 0.05 eV on a centre and 1 point on a share nine times in ten, but another choice of orbitals often changes a share by 10 to 60% of itself, and typically moves a centre by 0.1 eV, or by 0.3 for an early metal's d and 0.7 for a metal's p."}, "notes": ["Our DFT code projects the states on free atoms' orbitals, made orthogonal by Löwdin's method, and our own script averages over energy, so counts and shares are approximate.", "A shell's centre is the mean energy of the middle 80% of its filled states, over all its element's atoms, and its marks are the means around their 10% and 90% points. Its count includes its share of the bonds, so a formally empty shell has one too.", "Energies are from the valence-band top, and states are counted down to −17 eV. A shell may have gaps between its marks, so its centre is a mean and needn't be a level. Weight in a distant band can pull a mark far out, and the centre too.", "The shares of the highest filled and the lowest empty state are means over any states that are degenerate with them. Those within 0.3 eV can differ, since a flatter band nearby can outweigh that state.", "The rest of the states lies in shells that aren't named, such as most elements' outer s, or in no orbital, as between the atoms. Most metals' empty p shells aren't projected on, so their neighbours' counts and shares take in part of that weight.", "The empty d shell of Ba is projected on for the shares, and not for the counts.", "The empty d shell of Cs isn't projected on, so the other atoms' shares take in part of that weight.", "The d shell of Ba is wide enough to take in part of the neighbours' states, so its weight in the filled states can be too high.", "These states are calculated without spin–orbit coupling, which would split Ba 5p, Cs 5p, Pb 6p and Sb 5p, and could mix or swap the make-up of the band edges.", "The remaining notes are on the crystal's structure and ground state.", "The ground state's two gaps alone don't show whether spin–orbit coupling has inverted the bands.", "Without spin–orbit coupling, the gap in r²SCAN+rVV10 of a compound of Pb, Bi or Po can be far wider than the real one, as it is in PbTe and Bi₂Te₃.", "With spin–orbit coupling a gap in r²SCAN+rVV10 is usually too narrow, unless the bands are inverted, so it needn't be nearer the real one than the gap without."], "values": {"filled_shells": {"Cs 5p": {"electrons_per_atom": 5.9, "centre_eV": -10.1, "lower_mark_eV": -10.6, "upper_mark_eV": -9.6}, "Ba 5p": {"electrons_per_atom": 6.0, "centre_eV": -13.61, "lower_mark_eV": -13.8, "upper_mark_eV": -13.4}, "Pb 6s": {"electrons_per_atom": 1.8, "centre_eV": -8.29, "lower_mark_eV": -10.2, "upper_mark_eV": -4.6}, "Pb 6p": {"electrons_per_atom": 2.5, "centre_eV": null, "lower_mark_eV": null, "upper_mark_eV": -1.0}, "Sb 5s": {"electrons_per_atom": 1.7, "centre_eV": -8.17, "lower_mark_eV": -9.9, "upper_mark_eV": -6.5}, "Sb 5p": {"electrons_per_atom": 4.3, "centre_eV": -1.32, "lower_mark_eV": -3.4, "upper_mark_eV": -0.4}}, "shares_within_0.3_eV_of_the_valence_band_top_percent": {"Sb 5p": 72, "Pb 6p": 8, "Ba 5d": 7, "Pb 6s": 4, "Sb 5s": 1, "the rest": 8}, "shares_within_0.3_eV_of_the_conduction_band_bottom_percent": {"Pb 6p": 43, "Sb 5p": 16, "Ba 5d": 11, "Pb 6s": 5, "Sb 5s": 5, "the rest": 21}, "shares_of_the_highest_filled_state_percent": {"Sb 5p": 67, "Pb 6p": 12, "Pb 6s": 7, "Ba 5d": 5, "Sb 5s": 1, "the rest": 8}, "shares_of_the_lowest_empty_state_percent": {"Pb 6p": 51, "Sb 5p": 10, "Ba 5d": 9, "Pb 6s": 5, "Sb 5s": 5, "the rest": 19}}, "structure": {"cell": {"a": 4.885, "b": 10.497, "c": 9.902}, "sites": [["Cs", "2a", 0, 0.1895, 0], ["Cs", "2b", 0.5, 0.0853, 0.3119], ["Ba", "2a", 0, 0.4455, 0.4246], ["Pb", "2b", 0.5, 0.2965, 0.7296], ["Sb", "2a", 0, 0.1625, 0.5957], ["Sb", "2b", 0.5, 0.4318, 0.1488]], "relaxed_in": "r²SCAN+rVV10", "starting_structure": "a calculated one from the Alexandria database"}, "ground_state": {"method": "r²SCAN+rVV10", "program": "our DFT code", "energy_above_hull_meV_per_atom": 0, "magnetic_order": "none"}, "notes_on_the_results": {"notes": ["Part of Pb 6p lies far down, among the s bands, which pull its lower mark down to −7.6 eV, and can pull its centre too, which comes out at −2.36 eV, so neither is given as a value.", "The highest energy at which Cs 5p holds most of the states is −9.52 eV, with no empty range between that and the next filled states. The highest energy at which Ba 5p holds most of the states is −13.42 eV, and the next band begins 2.55 eV above that."]}, "run_times": {"this_property": ["Our DFT code, r²SCAN+rVV10 single point with density of states, 2 runs (12 atoms, 54 k-points, 432-point k-mesh for the density of states): 2.4 to 2.8 min each on 16 vCPUs (Intel Xeon).", "Of these, the runs added for the analysis of the shells (methods run: r²SCAN+rVV10) used 45 vCPU-minutes.", "Of these, the runs added for the analysis of the band edges (methods run: r²SCAN+rVV10) used 38 vCPU-minutes.", "A calculation may also rest on runs that weren't added for it."]}}